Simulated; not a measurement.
{"formula": "C24H30Fe4O14", "space_group": "P-1", "property": "Bader charges", "method": {"name": "r²SCAN+rVV10, with Bader's analysis of the density", "program": "our DFT code", "known_error": "In our tests on over 100 crystals, our DFT code's and VASP's mean charges of an element differed by 0.01 e in the median, and by about 0.3 e at most, in perchlorates, where our DFT code's match a calculation with all the electrons."}, "notes": ["Sites are numbered by element in the order of the structure's list, and are given only where an element's atoms differ by 0.05 e or more.", "A Bader charge is not an oxidation state: in a salt it's usually smaller, and in an alloy it also counts how the atoms share the space.", "Our own script averages the atoms' charges, and gives any maximum of the density on a bond between two like atoms of a non-metal or metalloid to those atoms.", "The remaining notes are on the crystal's structure and ground state.", "Without a U, the gap in r²SCAN+rVV10 of a compound with moments on an open d shell can be several times too narrow.", "r²SCAN+rVV10 can choose the wrong magnetic order, or give one to a crystal that really has none."], "values": {"mean_charges_e": {"Fe": 1.71, "H": 0.01, "C": 0.44, "O": -1.27}, "charges_of_unlike_sites_e": {"H1": 0.01, "H2": 0.01, "H3": 0.01, "H4": 0.01, "H5": 0.0, "H6": 0.06, "H7": 0.01, "H8": 0.02, "H9": 0.05, "H10": 0.01, "H11": 0.01, "H12": 0.03, "H13": -0.01, "H14": 0.01, "H15": 0.0, "C1": 0.02, "C2": 0.03, "C3": 1.67, "C4": 0.03, "C5": 1.7, "C6": 0.03, "C7": 0.03, "C8": 1.66, "C9": 0.01, "C10": 0.02, "C11": 0.03, "C12": 0.03, "O1": -1.3, "O2": -1.27, "O3": -1.26, "O4": -1.23, "O5": -1.26, "O6": -1.27, "O7": -1.3}, "mean_basin_volumes_Å3": {"Fe": 8.5, "H": 7.0, "C": 7.1, "O": 14.6}}, "structure": {"cell": {"a": 4.968, "b": 11.872, "c": 12.373, "alpha": 61.89, "beta": 86.18, "gamma": 91.61}, "sites": [["Fe", "2i", 0.0217, 0.1393, 0.3913], ["Fe", "2i", 0.4324, 0.9876, 0.6252], ["H", "2i", 0.1035, 0.8037, 0.1882], ["H", "2i", 0.0983, 0.8034, 0.9859], ["H", "2i", 0.1215, 0.4212, 0.543], ["H", "2i", 0.1309, 0.4808, 0.9471], ["H", "2i", 0.2164, 0.1582, 0.9699], ["H", "2i", 0.2296, 0.0315, 0.8492], ["H", "2i", 0.2863, 0.491, 0.3282], ["H", "2i", 0.3062, 0.6575, 0.3973], ["H", "2i", 0.2896, 0.4183, 0.1659], ["H", "2i", 0.3386, 0.9208, 0.0768], ["H", "2i", 0.3222, 0.4339, 0.8527], ["H", "2i", 0.3299, 0.2753, 0.0755], ["H", "2i", 0.3441, 0.656, -0.006], ["H", "2i", 0.3834, 0.5498, 0.6291], ["H", "2i", 0.4211, 0.315, 0.7114], ["C", "2i", -0.0028, 0.8758, 1.0013], ["C", "2i", 0.0151, 0.0026, 0.8798], ["C", "2i", 0.1045, 0.0244, 0.215], ["C", "2i", 0.122, 0.8938, 0.1018], ["C", "2i", 0.2546, 0.2611, 0.5283], ["C", "2i", 0.3158, 0.3889, 0.5245], ["C", "2i", 0.337, 0.4662, 0.9217], ["C", "2i", 0.392, 0.7019, 0.7627], ["C", "2i", 0.4306, 0.4859, 0.3931], ["C", "2i", 0.4569, 0.3645, 0.0341], ["C", "2i", 0.4924, 0.6179, 0.3819], ["C", "2i", 0.4922, 0.4079, 0.1322], ["O", "2i", 0.0566, 0.9309, 0.7307], ["O", "2i", 0.0704, 0.2567, 0.4644], ["O", "2i", 0.1469, 0.6991, 0.7459], ["O", "2i", 0.2463, 0.9896, 0.487], ["O", "2i", 0.3473, 0.0106, 0.2327], ["O", "2i", 0.3933, 0.1696, 0.5916], ["O", "2i", 0.4459, 0.1993, 0.3019]], "relaxed_in": "r²SCAN+rVV10", "starting_structure": "a measured one from the Crystallography Open Database"}, "ground_state": {"method": "r²SCAN+rVV10", "program": "our DFT code", "energy_above_hull_meV_per_atom": 104, "magnetic_order": "antiferromagnetic"}, "notes_on_the_results": {"notes": ["The basins leave out 3% of the cell, where the density is under 0.001 electrons per bohr³."]}, "run_times": {"this_property": ["Our DFT code, r²SCAN+rVV10 single point with Bader charges (72 atoms, 72 k-points, spin-polarised): 4.8 min on 16 vCPUs (AMD EPYC)."]}}